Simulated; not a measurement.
{"formula": "La4Ge2Sb", "space_group": "I-42d", "property": "magnetic moments under pressure", "method": {"name": "r²SCAN, from cells of slightly less and more volume with the shape and atoms relaxed, at 0 K", "program": "dft", "known_error": "In our tests of r²SCAN on three strongly magnetic metals, the net moment's fall with pressure was within 12% of the measured one in two of them, but three times too small in YFe₂, and in 29 crystals whose d ln m/d ln V was 1 or more, another meta-GGA found no magnetic order in half, and typically differed by a factor of two in the rest."}, "notes": ["The values leave out spin–orbit coupling."], "caution": "The crystal's structure or ground state is in some doubt; see the notes after the results.", "values": {"log_moment_slope_with_log_volume": null, "hydrostatic_bulk_modulus_GPa": 50.3}, "structure": {"cell": {"a": 9.552, "c": 9.432}, "sites": [["La", "16e", 0.0675, 0.1762, 0.3155], ["Ge", "8d", 0.3704, 0.25, 0.125], ["Sb", "4a", 0, 0, 0]], "relaxed_in": "r²SCAN", "starting_structure": "a calculated one from the Alexandria database"}, "ground_state": {"method": "r²SCAN", "program": "dft", "energy_above_hull_meV_per_atom": 8, "magnetic_order": "ferromagnetic", "kind_of_order_is_decided_in_this_method": false}, "notes_on_the_results": {"notes": ["With 2% less and more volume (steps of 0.02 in ln V), and the shape and atoms relaxed, in the same magnetic order, the pressure changes by +1.04 and −0.97 GPa, which is a bulk modulus of 50.3 GPa. Each 1% of volume changes a by 0.38% and c by 0.23%.", "The moments are lost when squeezed, so no slope is given. From the squeezed cell to the stretched one, the integral of the spin density's size is 0.000, 0.094 and 0.117 μB per atom.", "The remaining notes are on the crystal's structure and ground state.", "The magnetic order is undecided, since the lowest states are too close to rank with confidence. DFT often gives a metal weak moments that the real one lacks, so this one's may not be real."]}, "run_times": {"this_property": ["r²SCAN relaxation in a fixed cell, 6 runs (14 atoms, 6×6×6 k-mesh, spin-polarised): from 51 s (1 step) to 3.4 min (3 steps) on 16 vCPUs (AMD EPYC), summing to 14 min."]}}